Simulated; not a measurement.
{"material": "amorphous Zr₉₂La₈ oxide", "nominal_atomic_percent": {"La": 2.7, "O": 66.22, "Zr": 31.08}, "how_its_cells_were_made": "The learned potential PET-MAD-S 1.6 cooled 6 melts of about 100 atoms (starting temperature 3700 to 4200 K) at 82 to 760 K/ps, with its pressure corrected to DFT's, to 45% of their starting temperature, and then to 300 K in a few ps. VASP, in r²SCAN+rVV10 without spin, then relaxed each glass's atoms and volume at 0 K. Springs kept the hot anions from pairing. So fast a quench leaves more disorder than a real glass has, and the composition may really crystallise or unmix.", "cell": "Number 2 of 6. One cell's values scatter about the glass's.", "atoms_in_the_cell": {"La": 4, "O": 66, "Zr": 30}, "structure": {"method": "A learned potential's quench, last relaxed in r²SCAN+rVV10 by our DFT code.", "cubic_cell_side_angstrom": 11.171, "positions_angstrom": {"La": [[2.27, 5.9, 7.9], [5.57, 7.68, 6.65], [6.23, 0.6, 6.7], [1.89, 2.29, 2.27]], "O": [[7.14, 8.55, 2.91], [10.86, 6.91, 3.02], [9.47, 8.75, 1.81], [9.65, 2.87, 3.58], [7.16, 3.17, 2.52], [5.34, 5.39, 2.45], [2.0, 10.98, 8.02], [1.56, 8.01, 1.47], [2.84, 3.73, 4.17], [1.68, 8.32, 7.99], [5.69, 2.1, 11.05], [9.42, 3.54, 5.88], [8.22, 0.62, 2.98], [4.21, 7.72, 8.83], [7.55, 3.55, 7.69], [6.59, 6.92, 0.75], [4.13, 1.57, 3.2], [4.05, 7.3, 0.58], [9.34, 0.55, 0.73], [7.25, 1.08, 9.19], [9.36, 10.08, 8.62], [6.21, 4.83, 5.11], [3.18, 3.9, 1.09], [0.0, 9.89, 6.73], [5.78, 5.77, 8.15], [10.88, 2.99, 1.12], [0.39, 3.66, 9.35], [9.35, 6.22, 0.27], [6.02, 4.68, 10.66], [4.7, 2.46, 6.11], [10.91, 2.0, 7.23], [2.27, 2.98, 7.39], [8.89, 0.38, 5.95], [9.54, 8.5, 4.99], [5.19, 3.09, 8.72], [9.15, 5.15, 9.18], [1.91, 9.58, 10.27], [2.46, 11.13, 1.93], [2.77, 6.11, 2.92], [6.13, 0.02, 1.57], [4.99, 11.04, 8.66], [10.56, 8.28, 10.19], [8.37, 3.65, 0.35], [4.45, 9.84, 10.8], [7.06, 7.66, 9.37], [8.18, 5.6, 2.84], [8.9, 5.99, 5.12], [11.16, 5.29, 7.21], [3.41, 5.28, 10.02], [4.83, 7.2, 4.34], [5.61, 11.0, 4.47], [3.89, 5.38, 6.31], [3.86, 9.23, 6.74], [0.73, 5.71, 0.26], [2.68, 1.95, 10.24], [0.9, 1.76, 4.48], [2.89, 0.24, 5.46], [2.08, 9.36, 4.14], [0.01, 0.43, 9.67], [9.52, 7.65, 7.6], [7.62, 10.24, 10.82], [7.09, 2.26, 4.94], [1.22, 7.25, 5.55], [7.06, 9.47, 6.7], [9.27, 2.53, 9.53], [4.18, 9.17, 2.48]], "Zr": [[10.23, 1.77, 5.3], [5.62, 4.13, 7.02], [8.83, 7.45, 3.42], [5.88, 0.11, 10.55], [3.72, 10.79, 3.69], [4.11, 3.28, 10.45], [5.38, 7.56, 2.37], [4.27, 5.2, 4.24], [8.02, 4.08, 4.43], [1.54, 7.52, 3.57], [2.89, 9.5, 0.86], [2.78, 2.3, 5.6], [1.94, 9.62, 6.19], [5.43, 6.66, 10.06], [6.23, 1.4, 3.32], [10.37, 4.31, 10.86], [9.87, 3.71, 7.82], [9.03, 9.69, 6.6], [9.12, 0.44, 9.88], [10.8, 7.51, 0.87], [9.04, 2.26, 1.82], [7.18, 3.12, 9.64], [8.9, 7.15, 9.48], [1.32, 1.8, 8.76], [3.52, 9.65, 8.85], [7.96, 10.26, 1.68], [7.02, 5.0, 1.3], [0.32, 9.69, 8.84], [10.44, 6.77, 6.09], [2.68, 5.81, 0.8]]}}, "density": {"method": "The volume that VASP's r²SCAN+rVV10 gave after the learned potential's quench.", "known_error": "It was 4% from the measured density (root mean square) in 45 oxide glasses and dense films.", "g_per_cm3": 5.18}, "thermal_conductivity": {"method": "Calculated by the harmonic theory of Allen and Feldman, in r²SCAN+rVV10 without spin, by our plane-wave PAW DFT code. That relaxed the cell's atoms again at its volume, to 0.003 eV/Å, and found its force constants by perturbation theory, at 500 eV and Γ. They were interpolated to 4×4×4 wavevectors, with the long-ranged forces of the Born charges. A mode's diffusivity sums its couplings to the others by the heat flux, and we gave that sum's delta function a Gaussian's standard deviation of 1.1 meV, which is four spacings of the lower half of the modes. The modes have Bose–Einstein statistics, and the structure is frozen at every temperature. Anharmonicity, the long free paths of sound waves, any electrons' heat and a film's interfaces are left out.", "known_error": "It usually reads low, and it failed its check on films. For about 55 bulk oxide glasses at room temperature, it gave a median 0.8 of the measured value, and 0.65 to 1.1 for eight in ten. About a quarter of those were measured as diffusivities, which we multiplied by our own heat capacities. For 19 oxide and nitride films the median was 0.8 too, but that range was 0.5 to 1.6, and it predicted the changes between one laboratory's films no better than assuming none. In–Zn and In–Ga–Zn oxides read 0.45 to 0.75, and no oxide of Hf or Zr could be checked. Other temperatures are nearly unchecked, and the cold values can be much lower still, as Si₃N₄'s was at 100 K.", "at_300_k_w_per_m_k": 0.896, "along_x_y_and_z_at_300_k_w_per_m_k": [0.846, 0.866, 0.975], "by_temperature_w_per_m_k": {"100 K": 0.438, "150 K": 0.618, "200 K": 0.745, "250 K": 0.834, "300 K": 0.896, "400 K": 0.971, "500 K": 1.01, "600 K": 1.04}}, "dielectric_response": {"method": "Perturbation theory in r²SCAN+rVV10 by our DFT code, on a shifted 2×2×2 mesh, with the ions' part from the harmonic modes at Γ. One soft mode can dominate that part in a cell.", "known_error": "These weren't themselves checked against measurements. In 356 oxide cells both constants were a median 2% above those of a method in VASP, whose static constant erred by about 25% against measured oxides. That one was 1.6 to 1.8 times too high for five of nine films with much La or Zr, and only 0.4 to 0.6 of the four highest measured constants, those of Nb₂O₅, SrTa₂O₆, LaLuO₃ and a bismuth borate.", "electronic_dielectric_constant": 4.3, "static_dielectric_constant": 19.9, "mean_born_charges_e": {"La": 4.4, "O": -2.54, "Zr": 5.0}}, "notes_on_the_results": {"remarks": ["4 of the 6 melts showed Bragg peaks at first, and ended amorphous only when cooled again, faster."]}, "run_times": ["r²SCAN+rVV10 relaxation, perturbation theory with a field and Allen–Feldman sums in our DFT code (100 atoms): 674 s on 16 vCPUs (Intel Xeon)."]}